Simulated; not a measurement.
{"material": "amorphous SiO₂/largely crystalline HfO₂ with an oxide layer of 75% Ti and 25% Lu", "family": "dipole layers between amorphous silica and largely crystalline hafnia", "design": {"dopant": "Ti", "codopant": "Lu", "share": 25}, "added_cations_1e14_per_cm2": {"Lu": 1.81, "Ti": 5.44}, "method": "Learned potentials made this structure. NEP89 quenched the two films, and PET-MAD relaxed them, and then, with every mass set to 25 u, melted the middle of the stack at 5000 K, held it at 3200 K for 4.5 ps, cooled it to 1400 K in 9 ps and then to 100 K, and relaxed it. r²SCAN at 500 eV (PAW, Γ point, dipole correction) then relaxed it for up to 12 steps, towards 0.12 eV/Å. Atoms tagged 0 stayed where the potentials put them, and those tagged 2 moved as one body. The undoped stacks' and crystalline oxides' values were calculated beforehand in the DFT code, with the same PAW files. A threshold shift is the vacuum step of a blank, which is the same stack with a layer of HfO₂, less this stack's.", "check_against_measurements": "This method missed its check: for six elements, differences between mean shifts were 0.32 V off, where 0.25 was allowed and predicting no change gives 0.44. That supports a large change's direction, and not its size. The other quantities are unchecked. No measured shift was compared for Lu. Measured with Ti alone, in other stacks: about +0.25 V for 1 nm of its oxide (Maeng et al., Applied Physics Letters 96, 082905, 2010).", "limits": "There is no silicon channel, gate metal or fixed charge, and the layer was put at the interface by hand. The potentials have no explicit long-range electrostatics. PET-MAD's energies favour large dipoles more than r²SCAN's do, so it probably exaggerates differences between layers. The slab's free faces can set its gap. The melt's height is fixed by an assumed volume for each oxide, which the added thickness mostly repeats.", "note": "This is one small glass. Its step scatters from glass to glass by 0.6 to 1.2 V, depending on the layer, so only the mean of many is a prediction. A state's shares are as the DFT code divides it among the atoms, and another division would give other shares.", "zero_of_the_shifts": "The blank only adds HfO₂ to HfO₂, which should shift nothing, yet its vacuum step lies 0.26 ± 0.05 V from that of the stack with no layer, for an unknown cause. So the zero of these shifts is unsure by about that much, and those from the blank were mostly more negative than the measured ones. This layer's mean shift is negative from the blank and positive from the stack with no layer, so the calculation doesn't show which way it moves a threshold.", "threshold_shift_of_all_cells_V": {"mean": -0.099, "standard_error": 0.064, "cells": 126, "mean_from_the_stack_with_no_layer": 0.167}, "r2SCAN": {"vacuum_step_hafnia_less_silica_eV": -1.566, "slab_gap_eV": 2.817, "highest_filled_state_shares": {"O": 0.95, "Si": 0.0, "Hf": 0.05, "Ti": 0.0, "Lu": 0.0}, "lowest_empty_state_shares": {"O": 0.21, "Si": 0.01, "Hf": 0.03, "Ti": 0.75, "Lu": 0.0}, "threshold_shift_V": -0.109, "largest_force_left_eV_per_angstrom": 0.069, "dopants": {"Lu": {"effective_coordination_number": 5.07, "oxygen_bond_angstrom": 2.181, "share_of_its_oxygens_on_Si": 0.44, "share_of_its_oxygens_on_Hf": 0.56}, "Ti": {"effective_coordination_number": 4.25, "oxygen_bond_angstrom": 1.857, "share_of_its_oxygens_on_Si": 0.21, "share_of_its_oxygens_on_Hf": 0.75}}, "Si_O_Si_bridges": 43, "oxygens_on_one_Si": 10, "O_O_bonds": 0}, "structure_from_the_learned_potentials": {"cell_angstrom": [10.5, 10.5, 29.0], "elements": "O O O Si O O O Si Si Si O O O O Si O O O O O O O O O O Si Si O O O Si Si O Si O O Si O O O Si Si Si O Si O O Si O O O O O O O O Si O Si O O Si Si O Si O Si Si O Si O O O Hf O O Hf O O Hf O O O Hf O O Hf Hf Hf O O Hf Hf O O O Hf Hf O O O O O O O Hf O Hf Hf Hf O O O O O O O Hf O O Hf O O Hf O Hf O O O Hf Hf O Hf O O O O O O O O Hf Hf O O O O O Ti Lu Ti O Ti O O O O Lu O O O O Ti O O Ti Ti", "tags": "10011101101011011000001010011010111000100000101001110010001011000011011122122111111212222111221121222212211112121222111122112111111121211222212111111111111111111111111", "positions_angstrom": [[8.605, 9.238, 11.309], [8.244, 7.063, 5.107], [1.873, 1.411, 6.926], [2.742, 1.263, 13.313], [10.127, 3.442, 12.895], [2.436, 6.452, 10.096], [1.326, 9.439, 7.196], [7.249, 6.288, 10.793], [9.909, 2.556, 9.614], [7.905, 9.722, 8.403], [9.917, 7.674, 14.077], [9.821, 8.393, 6.386], [6.472, 7.707, 10.967], [2.22, 2.711, 12.82], [4.308, 3.884, 6.316], [3.074, 0.444, 11.952], [5.578, 3.048, 10.173], [9.495, 9.501, 8.732], [7.973, 9.884, 5.192], [5.726, 4.216, 5.592], [7.394, 2.097, 5.46], [3.8, 10.243, 7.421], [7.68, 2.926, 11.571], [7.485, 3.846, 7.509], [7.416, 5.951, 9.203], [7.238, 3.66, 5.896], [0.405, 1.994, 6.676], [0.747, 2.802, 10.533], [6.22, 5.22, 11.438], [1.698, 5.361, 7.662], [3.457, 7.54, 13.139], [2.68, 9.256, 8.043], [3.343, 4.113, 10.429], [2.264, 9.744, 11.201], [9.301, 1.218, 10.378], [7.784, 0.582, 7.522], [1.443, 4.853, 6.132], [3.001, 4.612, 5.621], [1.835, 5.909, 16.774], [8.394, 4.509, 5.118], [8.338, 4.94, 8.367], [3.43, 1.327, 7.316], [1.965, 6.646, 8.602], [0.536, 7.417, 8.659], [6.991, 9.218, 11.06], [4.382, 4.26, 7.92], [9.191, 4.014, 9.434], [0.031, 8.687, 7.788], [7.431, 8.528, 7.364], [2.589, 9.634, 9.631], [2.643, 8.439, 12.074], [6.188, 10.072, 12.174], [0.649, 3.451, 6.039], [0.347, 5.81, 5.329], [6.86, 9.885, 9.595], [4.195, 2.248, 6.229], [9.213, 5.822, 5.644], [9.158, 5.789, 7.271], [6.252, 3.602, 11.542], [9.852, 1.128, 5.796], [2.644, 7.438, 14.574], [0.974, 3.388, 12.035], [8.248, 0.815, 5.968], [3.086, 7.684, 7.983], [8.273, 8.459, 5.949], [10.147, 2.132, 8.071], [2.768, 5.392, 11.233], [4.27, 3.363, 9.304], [3.798, 1.894, 8.788], [9.655, 10.471, 11.369], [0.67, 9.974, 11.258], [3.635, 6.094, 12.403], [9.228, 1.025, 21.617], [5.304, 9.861, 22.318], [1.817, 4.498, 18.762], [4.03, 2.719, 23.515], [5.503, 6.182, 22.005], [5.169, 5.589, 15.128], [9.597, 7.917, 21.275], [6.249, 3.314, 18.053], [8.059, 2.25, 18.302], [6.234, 7.209, 17.161], [10.34, 0.837, 17.452], [2.924, 7.744, 23.262], [4.995, 6.419, 19.73], [1.136, 4.395, 21.822], [5.397, 2.648, 21.975], [7.857, 0.982, 23.153], [0.466, 6.391, 21.805], [6.67, 2.976, 16.057], [5.602, 3.322, 13.058], [1.311, 0.951, 18.854], [2.683, 4.398, 23.124], [3.484, 9.699, 23.71], [8.987, 3.77, 21.297], [7.234, 6.871, 20.992], [0.065, 2.593, 22.082], [4.468, 0.735, 19.502], [6.103, 8.13, 22.807], [6.952, 5.969, 23.502], [3.89, 4.302, 21.479], [6.418, 4.367, 21.598], [7.474, 4.798, 18.721], [8.818, 9.503, 23.115], [1.229, 8.339, 22.352], [0.879, 7.355, 15.518], [3.982, 1.284, 14.408], [8.124, 1.364, 16.456], [4.744, 7.428, 15.985], [8.078, 7.603, 22.676], [0.128, 9.912, 19.556], [9.226, 2.652, 23.635], [1.923, 7.006, 19.936], [1.552, 2.728, 23.687], [1.654, 6.153, 23.566], [1.208, 0.736, 22.147], [0.234, 2.372, 19.859], [9.646, 9.188, 17.867], [8.3, 9.89, 16.477], [4.949, 9.588, 15.746], [10.315, 9.832, 21.554], [3.957, 7.772, 21.604], [2.915, 2.14, 19.278], [9.102, 9.486, 14.475], [6.241, 0.039, 23.893], [6.954, 6.769, 18.976], [2.815, 10.044, 19.347], [0.292, 5.424, 14.932], [5.226, 9.463, 20.06], [3.555, 4.058, 19.44], [9.314, 3.757, 19.266], [1.582, 2.735, 15.892], [7.99, 4.295, 23.0], [3.572, 7.82, 17.539], [6.521, 0.92, 21.588], [10.138, 5.645, 19.813], [10.049, 4.322, 17.445], [6.751, 2.734, 23.483], [9.382, 6.028, 23.012], [3.907, 0.922, 21.639], [4.108, 6.01, 23.524], [3.693, 8.062, 19.501], [2.783, 1.118, 23.286], [5.336, 2.647, 19.82], [8.658, 6.294, 11.509], [0.213, 9.382, 15.788], [4.835, 8.143, 13.722], [1.536, 0.528, 14.129], [6.066, 9.713, 13.973], [9.471, 5.588, 13.216], [6.141, 4.205, 14.606], [7.185, 0.694, 14.589], [0.857, 1.09, 15.74], [1.348, 4.979, 11.93], [7.353, 8.559, 14.212], [8.216, 8.286, 18.761], [4.6, 4.322, 17.819], [8.382, 2.292, 13.351], [9.592, 1.742, 15.229], [9.425, 0.38, 12.949], [0.128, 7.485, 17.505], [2.42, 0.493, 16.878], [4.092, 0.615, 16.148], [5.152, 1.224, 17.578], [7.841, 4.5, 14.112], [0.916, 4.406, 16.306], [0.972, 6.129, 18.65]]}, "structure_after_r2SCAN": {"cell_angstrom": [10.5, 10.5, 29.0], "elements": "O O O Si O O O Si Si Si O O O O Si O O O O O O O O O O Si Si O O O Si Si O Si O O Si O O O Si Si Si O Si O O Si O O O O O O O O Si O Si O O Si Si O Si O Si Si O Si O O O Hf O O Hf O O Hf O O O Hf O O Hf Hf Hf O O Hf Hf O O O Hf Hf O O O O O O O Hf O Hf Hf Hf O O O O O O O Hf O O Hf O O Hf O Hf O O O Hf Hf O Hf O O O O O O O O Hf Hf O O O O O Ti Lu Ti O Ti O O O O Lu O O O O Ti O O Ti Ti", "tags": "10011101101011011000001010011010111000100000101001110010001011000011011122122111111212222111221121222212211112121222111122112111111121211222212111111111111111111111111", "positions_angstrom": [[8.612, 9.222, 11.303], [8.244, 7.063, 5.107], [1.873, 1.411, 6.926], [2.755, 1.25, 13.298], [10.126, 3.412, 12.901], [2.418, 6.442, 10.099], [1.326, 9.439, 7.196], [7.245, 6.287, 10.784], [9.903, 2.553, 9.61], [7.905, 9.722, 8.403], [9.934, 7.65, 14.072], [9.821, 8.393, 6.386], [6.465, 7.704, 10.962], [2.223, 2.7, 12.819], [4.308, 3.884, 6.316], [3.08, 0.444, 11.93], [5.586, 3.051, 10.167], [9.495, 9.501, 8.732], [7.973, 9.884, 5.192], [5.726, 4.216, 5.592], [7.394, 2.097, 5.46], [3.8, 10.243, 7.421], [7.71, 2.938, 11.55], [7.485, 3.846, 7.509], [7.408, 5.947, 9.198], [7.238, 3.66, 5.896], [0.405, 1.994, 6.676], [0.741, 2.786, 10.536], [6.226, 5.214, 11.437], [1.698, 5.361, 7.662], [3.471, 7.525, 13.125], [2.68, 9.256, 8.043], [3.336, 4.101, 10.422], [2.267, 9.737, 11.198], [9.304, 1.204, 10.371], [7.784, 0.582, 7.522], [1.443, 4.853, 6.132], [3.001, 4.612, 5.621], [1.857, 5.88, 16.748], [8.394, 4.509, 5.118], [8.338, 4.94, 8.367], [3.43, 1.327, 7.316], [1.965, 6.646, 8.602], [0.536, 7.417, 8.659], [6.999, 9.209, 11.051], [4.382, 4.26, 7.92], [9.2, 4.019, 9.429], [0.031, 8.687, 7.788], [7.431, 8.528, 7.364], [2.588, 9.63, 9.631], [2.655, 8.435, 12.073], [6.206, 10.068, 12.17], [0.649, 3.451, 6.039], [0.347, 5.81, 5.329], [6.866, 9.892, 9.598], [4.195, 2.248, 6.229], [9.213, 5.822, 5.644], [9.158, 5.789, 7.271], [6.272, 3.599, 11.528], [9.852, 1.128, 5.796], [2.657, 7.413, 14.555], [0.97, 3.369, 12.035], [8.248, 0.815, 5.968], [3.086, 7.684, 7.983], [8.273, 8.459, 5.949], [10.147, 2.132, 8.071], [2.762, 5.378, 11.224], [4.274, 3.358, 9.299], [3.798, 1.894, 8.788], [9.66, 10.46, 11.359], [0.672, 9.958, 11.268], [3.631, 6.075, 12.394], [9.226, 0.983, 21.598], [5.302, 9.82, 22.298], [1.855, 4.473, 18.732], [4.028, 2.677, 23.496], [5.501, 6.14, 21.986], [5.183, 5.581, 15.095], [9.599, 7.878, 21.255], [6.267, 3.263, 18.025], [8.087, 2.214, 18.28], [6.245, 7.171, 17.15], [10.376, 0.804, 17.434], [2.921, 7.703, 23.242], [5.002, 6.389, 19.711], [1.134, 4.353, 21.803], [5.395, 2.607, 21.956], [7.855, 0.94, 23.134], [0.464, 6.349, 21.786], [6.694, 2.945, 16.031], [5.639, 3.296, 13.045], [1.332, 0.917, 18.843], [2.681, 4.356, 23.105], [3.482, 9.658, 23.691], [8.989, 3.731, 21.271], [7.238, 6.823, 20.97], [0.063, 2.551, 22.063], [4.484, 0.695, 19.477], [6.101, 8.089, 22.787], [6.95, 5.928, 23.483], [3.888, 4.26, 21.46], [6.416, 4.326, 21.579], [7.491, 4.753, 18.695], [8.815, 9.461, 23.096], [1.227, 8.298, 22.333], [0.899, 7.33, 15.509], [4.006, 1.275, 14.375], [8.133, 1.312, 16.449], [4.764, 7.412, 15.981], [8.076, 7.562, 22.657], [0.14, 9.879, 19.542], [9.224, 2.61, 23.615], [1.924, 6.979, 19.914], [1.55, 2.686, 23.668], [1.652, 6.112, 23.547], [1.205, 0.694, 22.127], [0.251, 2.34, 19.842], [9.67, 9.14, 17.862], [8.336, 9.843, 16.458], [4.965, 9.56, 15.727], [10.313, 9.79, 21.534], [3.955, 7.73, 21.584], [2.937, 2.108, 19.254], [9.129, 9.46, 14.46], [6.239, -0.003, 23.873], [6.966, 6.715, 18.959], [2.832, 10.006, 19.325], [0.302, 5.405, 14.921], [5.23, 9.42, 20.042], [3.586, 4.026, 19.411], [9.329, 3.719, 19.248], [1.597, 2.701, 15.878], [7.988, 4.254, 22.981], [3.577, 7.783, 17.523], [6.518, 0.879, 21.569], [10.156, 5.596, 19.792], [10.083, 4.287, 17.432], [6.749, 2.693, 23.464], [9.38, 5.986, 22.993], [3.905, 0.881, 21.62], [4.106, 5.968, 23.505], [3.688, 8.029, 19.486], [2.781, 1.076, 23.266], [5.36, 2.607, 19.798], [8.654, 6.301, 11.501], [0.248, 9.358, 15.768], [4.855, 8.121, 13.696], [1.561, 0.499, 14.114], [6.083, 9.682, 13.96], [9.484, 5.574, 13.202], [6.149, 4.188, 14.599], [7.19, 0.66, 14.589], [0.868, 1.059, 15.726], [1.342, 4.96, 11.927], [7.375, 8.533, 14.198], [8.244, 8.225, 18.734], [4.639, 4.293, 17.798], [8.356, 2.28, 13.353], [9.596, 1.679, 15.212], [9.418, 0.373, 12.934], [0.136, 7.441, 17.479], [2.458, 0.469, 16.858], [4.113, 0.598, 16.118], [5.175, 1.189, 17.556], [7.846, 4.498, 14.103], [0.937, 4.381, 16.278], [0.986, 6.089, 18.626]]}, "run_times": ["melt and quench of 2 cells with the learned potential PET-MAD, 64 runs (167 atoms): 2,076 to 5,847 s each on 4 vCPUs (AMD EPYC, Intel Xeon).", "r²SCAN relaxation, 128 runs (167 atoms): 122 to 1,165 s each on 16 vCPUs (AMD EPYC, Intel Xeon).", "HSE06 single point, 4 runs (167 atoms): 754 to 1,381 s each on 16 vCPUs (Intel Xeon)."]}